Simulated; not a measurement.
{"formula": "Al2Sn(BO3)2F2", "space_group": "I4_1/amd", "property": "dielectric response", "method": {"name": "r²SCAN perturbation theory, at 0 K", "program": "dft", "known_error": "In our tests against measurements, in r²SCAN, electronic permittivities of main-group and closed-shell compounds were typically 4% too high (65 crystals), and static ones under 20 were 4% off (85, mostly measured at room temperature)."}, "notes": ["The indices and the reflectance, at normal incidence, hold well below the gap and above the vibrations, and the polarisability is by Clausius and Mossotti's relation. A single permittivity is a mean over directions, and the single index and the reflectance follow from the mean electronic permittivity. The principal indices are listed lowest first, and the birefringence is their spread.", "Tensors have x along a and y in the plane of a and b, and a Born tensor is that of the atom at its site's listed position, with a row for each direction of the field. An element's sites are numbered in the structure's order.", "The listed frequencies are harmonic, at Γ and transverse, with each degenerate set given once. Stability away from Γ wasn't calculated.", "The values leave out spin–orbit coupling.", "The remaining notes are on the crystal's structure and ground state.", "The gap in r²SCAN is typically 20 to 30% too narrow, by our tests."], "values": {"static_permittivity": 5.49, "electronic_permittivity": 2.44, "ionic_permittivity": 3.05, "refractive_index": 1.56, "principal_refractive_indices": [1.558, 1.558, 1.571], "birefringence": 0.013, "reflectance_below_the_gap": 0.048, "electronic_polarisability_Å3_per_formula_unit": 14.0, "static_permittivity_tensor": [[6.06, 0, 0], [0, 6.06, 0], [0, 0, 4.35]], "electronic_permittivity_tensor": [[2.43, 0, 0], [0, 2.43, 0], [0, 0, 2.47]], "born_charges_e": [{"site": "Al", "mean": 3.04, "tensor": [[2.6, 0, 0], [0, 3.71, -0.59], [0, -0.24, 2.81]]}, {"site": "Sn", "mean": 2.32, "tensor": [[2.27, 0, 0], [0, 2.4, 0], [0, 0, 2.31]]}, {"site": "B", "mean": 1.92, "tensor": [[1.96, 0, 0], [0, 1.78, -1.33], [0, -1.17, 2.01]]}, {"site": "O1", "mean": -1.7, "tensor": [[-1.19, 0, 0], [0, -1.93, 0.91], [0, 0.8, -1.97]]}, {"site": "O2", "mean": -1.64, "tensor": [[-2.2, 0, -0.07], [-0.06, -1.31, 0.71], [0.04, 0.6, -1.42]]}, {"site": "F", "mean": -1.13, "tensor": [[-1.12, 0.09, 0.4], [0.09, -1.12, -0.4], [0.3, -0.3, -1.16]]}], "infrared_active_frequencies_cm-1": [68, 127, 159, 163, 182, 205, 225, 270, 313, 321, 364, 370, 399, 413, 440, 502, 506, 543, 548, 564, 673, 692, 696, 743, 760, 1013, 1038, 1308, 1354, 1361], "permittivity_that_each_adds": [0.44, 0.67, 0.01, 0.0, 0.05, 0.0, 0.0, 0.0, 0.02, 0.02, 0.03, 0.3, 0.13, 0.21, 0.04, 0.01, 0.04, 0.22, 0.47, 0.09, 0.0, 0.02, 0.04, 0.0, 0.01, 0.01, 0.01, 0.09, 0.05, 0.08], "other_optical_frequencies_cm-1": [84, 93, 106, 111, 112, 134, 142, 175, 177, 186, 199, 206, 216, 225, 233, 237, 245, 250, 252, 265, 265, 273, 276, 279, 282, 303, 322, 325, 330, 333, 338, 361, 378, 384, 396, 398, 406, 407, 411, 419, 439, 439, 441, 455, 457, 463, 486, 490, 516, 528, 536, 543, 551, 554, 579, 593, 600, 606, 645, 655, 672, 683, 683, 684, 697, 723, 726, 751, 754, 759, 767, 1014, 1032, 1036, 1047, 1283, 1288, 1300, 1305, 1329, 1360, 1389, 1429, 1483], "highest_polar_longitudinal_frequency_cm-1": 1428}, "structure": {"origin_choice": 2, "cell": {"a": 11.868, "c": 10.301}, "sites": [["Al", "16f", 0.1229, 0, 0], ["Sn", "8e", 0, 0.25, 0.1565], ["B", "16h", 0, 0.0851, 0.7761], ["O", "16h", 0, 0.0138, 0.8801], ["O", "32i", 0.0957, 0.1276, 0.72], ["F", "16g", 0.2294, 0.4794, 0.875]], "relaxed_in": "r²SCAN", "starting_structure": "a measured one from the Crystallography Open Database"}, "ground_state": {"method": "r²SCAN", "program": "dft", "energy_above_hull_meV_per_atom": 0, "magnetic_order": "none"}, "notes_on_the_results": {"notes": ["Of the 3.05 that the ions add to the mean permittivity, 0.67 comes from the vibration at 127 cm⁻¹ (kinetic energy 50% Sn, 24% O and 12% F), 0.47 from that at 548 cm⁻¹ (56% Al and 39% O) and 0.44 from that at 68 cm⁻¹ (80% Sn and 11% O). The polar vibrations' mean frequency, weighted by what each adds and taken over inverse squares, is 144 cm⁻¹.", "The lowest optical vibration's kinetic energy is 80% Sn and 11% O, and the highest one's 70% B and 29% O.", "The structure's symmetry forbids piezoelectricity."]}, "run_times": {"this_property": ["r²SCAN DFPT Γ-point phonons, permittivity and Born charges with their ground state (52 atoms, 3×3×3 k-mesh, further k-points of its own for the field's response): 2.6 min on 16 vCPUs (AMD EPYC)."]}}